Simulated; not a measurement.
{"formula": "ScPt2Al2", "space_group": "P2_1/m", "property": "relaxed structure and formation energy", "method": {"name": "r²SCAN", "program": "our DFT code", "known_error": "On alloys and other crystals with few anions or none in our tests, it missed measured formation enthalpies by 0.05 eV per atom and volumes by 1.5% on average. Its competing phases and elements may have used any of our builds. Put on one zero, their energies agreed within 0.13 meV per atom in nine of ten, but about one magnetic run in fifty ended in another state."}, "notes": ["A learned potential took the relaxation's first steps, and DFT finished it. No distortion of lower symmetry was looked for, except any that an order of spins or orbitals brings, so the crystal may be unstable against one.", "The values with spin–orbit coupling rest on a further run, with no atom moved. All the others leave it out. In our tests on six compounds, our DFT code and VASP differed by 0.01 eV per atom on average in the coupling's effect on the formation energy.", "The hull is built from a list of measured and predicted phases of these elements, in the same method. Most of those were relaxed by a learned potential and then loosely by DFT, which in a few left the potential's cell as it was.", "In our tests the cohesive energies of 22 transition metals missed by 0.4 eV per atom on average, and a compound carries its elements' errors in proportion.", "The states at the Fermi level are averaged over about 0.1 eV.", "A label such as Pt1 counts that element's sites, in the structure's order.", "The formation energy is relative to hcp Sc (ferromagnetic in r²SCAN, unlike the real metal; the moments lower that metal by about 40 meV per Sc atom), fcc Pt and fcc Al.", "Our list of phases has no other structure of this formula, so none was compared."], "values": {"formation_energy_eV_per_atom": -1.116, "energy_above_hull_meV_per_atom": 82, "cohesive_energy_eV_per_atom": 5.63, "band_gap_eV": 0.0, "states_at_fermi_level_per_eV_per_atom": 0.28, "unenhanced_sommerfeld_coefficient_mJ_per_K2_per_mol_of_atoms": 0.67, "density_g_per_cm3": 9.41, "volume_Å3_per_atom": 17.26, "magnetic_order": "none", "formation_energy_with_spin_orbit_eV_per_atom": -1.1, "band_gap_with_spin_orbit_eV": 0.0, "states_at_fermi_level_with_spin_orbit_per_eV_per_atom": 0.29, "dimensions_of_bonding": 3, "is_polar": false, "nearest_neighbours_Å": {"Pt–Al": 2.48, "Sc–Pt": 2.78}, "neighbours": {"Sc": "7 Pt (6 at 2.78 to 2.93 and 1 at 3.43 Å) and 6 Al at 2.92 to 3.29 Å", "Pt1": "5 Al (3 at 2.48 and 2 at 2.57 Å) and 3 Sc (2 at 2.87 and 1 at 2.93 Å)", "Pt2": "4 Al (1 at 2.58, 1 at 2.60 and 2 at 2.63 Å), 4 Sc (2 at 2.78, 1 at 2.87 and 1 at 3.43 Å) and 2 Pt at 2.86 Å [1 more Pt at 3.41 Å]", "Al1": "5 Pt at 2.48 to 2.63 Å, 3 Sc (1 at 2.92 and 2 at 3.17 Å) and 1 Al at 3.06 Å", "Al2": "4 Pt (2 at 2.48 and 2 at 2.57 Å), 3 Al (2 at 2.69 and 1 at 3.06 Å) and 3 Sc (1 at 3.11 and 2 at 3.29 Å)"}, "lowest_mixture_of_other_formulas": [{"formula": "ScPtAl", "space_group": "Pnma", "share_of_atoms": 0.45, "formation_energy_eV_per_atom": -1.232, "structure_is_by_analogy": true}, {"formula": "ScPt3Al2", "space_group": "P6_3/mmc", "share_of_atoms": 0.3, "formation_energy_eV_per_atom": -1.243, "structure_is_by_analogy": true}, {"formula": "Pt2Al3", "space_group": "P-3m1", "share_of_atoms": 0.25, "formation_energy_eV_per_atom": -1.083, "structure_is_from": "the Materials Project"}], "energy_above_that_mixture_meV_per_atom": 82}, "structure": {"cell": {"a": 4.851, "b": 4.436, "c": 8.236, "beta": 103.08}, "sites": [["Sc", "2e", 0.1707, 0.25, 0.2733], ["Pt", "2e", 0.1198, 0.25, 0.9121], ["Pt", "2e", 0.6908, 0.25, 0.5217], ["Al", "2e", 0.2361, 0.25, 0.634], ["Al", "2e", 0.6442, 0.25, 0.9773]], "relaxed_in": "r²SCAN", "before_relaxation": {"source": "a calculated one from the Alexandria database", "space_group": "P2_1/m", "cell": {"a": 4.876, "b": 4.476, "c": 8.258, "beta": 103.17}, "sites": [["Sc", "2e", 0.1763, 0.25, 0.2721], ["Pt", "2e", 0.1194, 0.25, 0.9113], ["Pt", "2e", 0.6929, 0.25, 0.5238], ["Al", "2e", 0.2376, 0.25, 0.6337], ["Al", "2e", 0.6445, 0.25, 0.9782]]}}, "notes_on_the_results": {"notes": ["No lower state came from starting with parallel or opposed spins."]}, "run_times": {"relaxation_and_ground_state": ["The learned potential PET-MAD, first guess at the structure, which DFT may not use (10 atoms): 9 s on 4 vCPUs (Intel Xeon).", "Our DFT code, r²SCAN single point, 4 runs (10 atoms): from 10 s (60 k-points, spin-polarised) to 11 s (192 k-points, light settings) on 4 vCPUs (AMD EPYC), summing to 42 s.", "Our DFT code, r²SCAN single point, 9 runs: from 6 s (10 atoms, 196 k-points, spin-polarised, light settings) to 20 s (20 atoms, 96 k-points, spin-polarised, light settings) on 16 vCPUs (AMD EPYC), summing to 1.8 min.", "Our DFT code, r²SCAN relaxation (10 atoms, 252 k-points, 7 steps): 15 s on 16 vCPUs (AMD EPYC).", "Our DFT code, r²SCAN single point with band energies (10 atoms, 270 k-points, bands at 372 k-points): 12 s on 16 vCPUs (AMD EPYC).", "Our DFT code, r²SCAN single point with density of states (10 atoms, 120 k-points, 960-point k-mesh for the density of states): 8 s on 16 vCPUs (AMD EPYC).", "Our DFT code, r²SCAN+SOC single point with density of states (10 atoms, 120 k-points, 960-point k-mesh for the density of states): 35 s on 16 vCPUs (AMD EPYC).", "Together these used 51 vCPU-minutes."]}}